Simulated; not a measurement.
{"formula": "ZnF2", "space_group": "Pa-3", "property": "spin–orbit splittings at the band edges", "method": {"name": "r²SCAN with spin–orbit coupling", "program": "dft", "known_error": "In our tests on 11 semiconductors with no atom heavier than tellurium, r²SCAN's split-off energies were typically 5% under the measured ones (in Carrier and Wei, arXiv:cond-mat/0403409), while its gaps are usually too narrow, and its spin splittings have had only one test against measurement (Sakano et al., arXiv:1205.3005)."}, "notes": ["The bands, and so the gap, were made self-consistent with spin–orbit coupling, with no atom moved.", "The crystal has an inversion, which with time reversal keeps every level twofold, so no band's spins are split.", "The remaining notes are on the crystal's structure and ground state.", "The gap of a halide in r²SCAN is typically 25 to 35% too narrow, by our tests."], "caution": "The crystal's structure or ground state is in some doubt; see the notes after the results.", "structure": {"cell": {"a": 5.016}, "sites": [["Zn", "4a", 0, 0, 0], ["F", "8c", 0.3419, 0.3419, 0.3419]], "relaxed_in": "r²SCAN", "starting_structure": "a calculated one from the Alexandria database"}, "values": {"r²SCAN_gap_without_the_coupling_eV": 4.31, "r²SCAN_gap_with_the_coupling_eV": 4.3, "valence_top_at": "Γ", "conduction_bottom_at": "Γ", "valence_spin_splitting_meV": 0, "valence_spin_splitting_coefficient_α_eV_Å": 0, "conduction_spin_splitting_meV": 0, "conduction_spin_splitting_coefficient_α_eV_Å": 0}, "measured": ["Measured on ZnF2 (P42/mnm): band gap 7.0 eV."], "ground_state": {"method": "r²SCAN", "program": "dft", "energy_above_hull_meV_per_atom": 33, "magnetic_order": "none"}, "notes_on_the_results": {"notes": ["Without the coupling, neither edge is a threefold level that lies clear of the other bands, so no split-off energy is given.", "The remaining notes are on the crystal's structure and ground state.", "The crystal lies 33 meV per atom above another structure of this formula, a measured one (COD 2103615) in space group P4_2/mnm."]}, "run_times": {"this_property": ["r²SCAN+SOC single point with band energies (12 atoms, 5×5×5 k-mesh, with a search for the band edges over many further k-points): 5 s on 16 vCPUs (AMD EPYC)."]}}